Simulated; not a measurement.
{"formula": "K5BrCl4", "space_group": "C2/m", "property": "refractive index and optical absorption", "method": {"name": "r²SCAN+rVV10 by independent particles, moved to HSE06's gap, without excitons, local fields, phonons or spin–orbit coupling", "program": "dft", "known_error": "In our tests on 54 crystals with direct gaps over 1.2 eV, it missed the refractive index measured below the gap by 3% on average, while Abbe numbers were about a quarter too high, and absorption near the edge was often only half the measured."}, "notes": ["The onsets rest on HSE06's gap, which is too narrow in such halides, and leave out excitons, which lower a real edge and so take back part of that error. In our tests on five, that gap lay from 1.5 eV under the measured edge of absorption to 0.3 above it.", "The remaining notes are on the crystal's structure and ground state.", "The gap of a halide in r²SCAN+rVV10 is typically 25 to 35% too narrow, by our tests."], "caution": "Some of these results are doubtful; see the notes after them.", "values": {"refractive_index_at_long_wavelengths": 1.56, "electronic_permittivity": 2.44, "refractive_index_at_589_nm": 1.58, "birefringence_at_long_wavelengths": 0.001, "birefringence_at_589_nm": 0.001, "abbe_number": 47, "onset_of_direct_absorption_at_1_per_μm_eV": 6.23, "onset_above_band_gap_eV": 0.17, "onset_of_direct_absorption_at_10_per_μm_eV": 7.08, "direct_absorption_at_589_nm_per_μm": 0, "efficiency_of_an_ideal_solar_cell_0.5_μm_thick_by_direct_absorption_percent": 0.0}, "structure": {"cell": {"a": 14.764, "b": 4.451, "c": 10.909, "beta": 119.49}, "sites": [["K", "2a", 0, 0, 0], ["K", "4i", 0.2023, 0, 0.8069], ["K", "4i", 0.3949, 0, 0.6044], ["Br", "2c", 0, 0, 0.5], ["Cl", "4i", 0.2016, 0, 0.2969], ["Cl", "4i", 0.4018, 0, 0.1001]], "relaxed_in": "r²SCAN+rVV10", "starting_structure": "a calculated one from the Alexandria database"}, "ground_state": {"method": "r²SCAN+rVV10", "program": "dft", "energy_above_hull_meV_per_atom": 3, "magnetic_order": "none"}, "notes_on_the_results": {"notes": ["Every transition is moved up by 0.69 eV, which makes the least direct gap 6.06 eV, as in HSE06. That is also its band gap.", "The transition across r²SCAN+rVV10's least direct gap, at Γ, is allowed: its Kane energy 2|p|²/m is 1.10 eV, as a mean over polarisations.", "Some polarisation reaches 1 per μm at 6.09 eV, and at 6.27 eV all of them do, a spread of 0.18 eV. The first polarisation lies along b and the last at 5° from c, 90° apart.", "Up to 13 eV, the mean ε₂, smoothed by 0.1 eV, has peaks of 3.8 at 9.0 eV and 4.0 at 11.6 eV.", "Spin–orbit coupling, which is left out, narrows the band gap by 0.08 eV, and may move the onsets by as much."]}, "run_times": {"this_property": ["HSE06 single point with band energies (10 atoms, 24 k-points, bands at 3 k-points): 7 s on 16 vCPUs (AMD EPYC).", "r²SCAN+rVV10 single point with independent-particle optics (10 atoms, 81 k-points, 95 bands, k·p interpolation between the k-points): 62 s on 4 vCPUs (Intel Xeon).", "r²SCAN+rVV10 single point with independent-particle optics (10 atoms, 81 k-points, 1 k-point for the optics, 30 empty bands): 56 s on 4 vCPUs (Intel Xeon).", "Together these used 9.7 vCPU-minutes."]}}